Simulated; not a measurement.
{"material": "amorphous Zn₀.₆Ti₀.₄O₁.₄ on Si", "family": "amorphous insulators on silicon, germanium and other cubic channels", "design": {"channel": "Si", "host": "Zn", "guest": "Ti", "share": 0.4, "nitrogen": 0}, "what": "one cell of amorphous Zn₀.₆Ti₀.₄O₁.₄", "formula": "Ti20Zn30O70", "method": "Quenched from the melt with the learned potential PET-MAD, which also gave the vibrations, and relaxed with its cell in r²SCAN (our DFT code). The gap with vibrations is from one snapshot, so its difference from the gap at rest is noisy. A gap is at Γ. It passes over one filled level for every 20 anions, and up to as many empty ones that are spread over fewer than ten atoms. The optical permittivity is from r²SCAN in VASP.", "check_against_measurements": {"summary": "This method failed its check, against internal photoemission from one group on 12 channels and photoemission from seven groups on silicon. Between channels, a change in the insulator's conduction edge over the channel's valence edge was 0.68 eV off (root mean square), where 0.5 was allowed and predicting no change gives 0.70. A change of insulator was 0.69 eV off for electrons, against 0.64, and 0.87 for holes, against 0.92. Without silica, both were about twice as far off as predicting no change. Against internal photoemission, the conduction edges of insulators other than silica lay 0.5 eV too low on silicon, on average, and 0.5 eV too high on germanium. Barriers for holes were 0.7 eV too high on average, and Al₂O₃'s and HfO₂'s on silicon 0.9 to 2.3 eV too high. Nine of the alloy channels weren't compared, SiGe among them. The channel's gap, which the barrier for electrons subtracts, is unchecked, as are the density, the permittivity and the bonds.", "properties": {}}, "caveats": ["By our own rule, a cell is partly crystallised if its cations' strongest Bragg peak is over half a perfect crystal's. Glassy ones have 0.15 to 0.4 of it, and some lie between.", "The hybrid's gaps of these glasses can miss those of real films by about 2 eV either way. Silica's is 9.9 eV against a measured 8.9 (Afanas'ev and Stesmans, 2000)."], "quench_ps": 15.0, "partly_crystallised": false, "density_g_cm3": 4.628, "optical_permittivity_zz": 4.556, "gap_ev": {"r2scan": 2.978, "hse06": 4.284, "dielectric_dependent_pbe0": 4.746, "dielectric_dependent_pbe0_with_vibrations": 4.526}, "cations": {"Ti": {"anions_around": 5.55, "median_bond_angstrom": 1.944}, "Zn": {"anions_around": 4.167, "median_bond_angstrom": 1.983}}, "largest_force_left_ev_angstrom": 0.059, "structure_from_learned_potential": {"lattice_angstrom": [[11.445, 0.0, 0.0], [0.0, 11.445, 0.0], [0.0, 0.0, 11.445]], "sites_fractional": [["O", 0.243, 0.3672, 0.3389], ["O", 0.5347, 0.0182, 0.5247], ["Zn", 0.3978, 0.8289, 0.3357], ["O", 0.5745, 0.5415, 0.6664], ["O", 0.0863, 0.2337, 0.1741], ["Zn", 0.6966, 0.658, 0.6942], ["Ti", 0.0714, 0.8839, 0.6522], ["O", 0.1144, 0.5481, 0.3436], ["O", 0.0761, 0.1817, 0.4762], ["Zn", 0.1314, 0.1396, 0.6363], ["O", 0.6015, 0.81, 0.0923], ["O", 0.944, 0.6363, 0.972], ["Zn", 0.909, 0.3104, 0.0358], ["O", 0.9904, 0.4114, 0.4938], ["Ti", 0.5405, 0.9775, 0.0535], ["O", 0.2334, 0.5628, 0.9347], ["Ti", 0.4591, 0.2664, 0.9837], ["O", 0.4404, 0.4928, 0.3726], ["O", 0.6982, 0.5657, 0.9838], ["Ti", 0.268, 0.9119, 0.103], ["Ti", 0.1798, 0.1694, 0.0652], ["Zn", 0.1621, 0.0103, 0.3232], ["Ti", 0.9669, 0.5929, 0.3711], ["Zn", 0.9028, 0.7809, 0.8991], ["Ti", 0.8826, 0.9786, 0.4301], ["O", 0.3729, 0.1455, 0.61], ["O", 0.1971, 0.8739, 0.8061], ["O", 0.2555, 0.5269, 0.535], ["Ti", 0.6846, 0.8649, 0.2336], ["O", 0.8326, 0.1086, 0.4992], ["Zn", 0.0057, 0.3587, 0.7372], ["O", 0.9619, 0.9034, 0.538], ["O", 0.2813, 0.5492, 0.1863], ["Zn", 0.1602, 0.3464, 0.4845], ["O", 0.5653, 0.7758, 0.345], ["Ti", 0.9367, 0.2583, 0.4816], ["Zn", 0.4017, 0.0731, 0.2684], ["O", 0.0018, 0.0456, 0.7252], ["O", 0.5001, 0.6912, 0.851], ["O", 0.5322, 0.1466, 0.0664], ["Zn", 0.4741, 0.7862, 0.713], ["Zn", 0.839, 0.1171, 0.6779], ["Zn", 0.9833, 0.6421, 0.668], ["Zn", 0.8476, 0.4811, 0.5696], ["O", 0.8232, 0.8811, 0.1555], ["Zn", 0.6177, 0.8706, 0.4975], ["O", 0.8296, 0.5613, 0.7195], ["O", 0.2007, 0.9832, 0.6022], ["O", 0.5444, 0.3928, 0.9281], ["O", 0.641, 0.5107, 0.2392], ["Zn", 0.4951, 0.5037, 0.8073], ["O", 0.4922, 0.5971, 0.0613], ["Zn", 0.6026, 0.4084, 0.5815], ["Ti", 0.3079, 0.988, 0.8361], ["Zn", 0.5797, 0.1687, 0.4382], ["O", 0.1673, 0.318, 0.6596], ["O", 0.4019, 0.9647, 0.9694], ["O", 0.8712, 0.5002, 0.2816], ["O", 0.7369, 0.3611, 0.1093], ["O", 0.252, 0.0803, 0.1819], ["Zn", 0.9299, 0.5863, 0.134], ["Ti", 0.2822, 0.5335, 0.35], ["O", 0.9424, 0.9431, 0.9429], ["Zn", 0.1174, 0.3999, 0.2231], ["O", 0.6249, 0.005, 0.2083], ["O", 0.8357, 0.1552, 0.0977], ["O", 0.2995, 0.6487, 0.7128], ["O", 0.7304, 0.7668, 0.8715], ["O", 0.0849, 0.5238, 0.7458], ["O", 0.1524, 0.8728, 0.201], ["Zn", 0.6764, 0.193, 0.157], ["O", 0.3094, 0.6953, 0.3864], ["O", 0.9543, 0.7062, 0.2583], ["O", 0.6584, 0.9838, 0.9522], ["Zn", 0.8112, 0.0034, 0.0315], ["Ti", 0.538, 0.1246, 0.6864], ["O", 0.5879, 0.2465, 0.5985], ["O", 0.312, 0.973, 0.3978], ["Ti", 0.7455, 0.3924, 0.3087], ["O", 0.4285, 0.9624, 0.7313], ["O", 0.4097, 0.9188, 0.1882], ["O", 0.9347, 0.3909, 0.8873], ["O", 0.6545, 0.2572, 0.3123], ["Zn", 0.3205, 0.2496, 0.7423], ["Ti", 0.2378, 0.4952, 0.6943], ["Ti", 0.3596, 0.9961, 0.5551], ["O", 0.4332, 0.1957, 0.3628], ["Zn", 0.2303, 0.7176, 0.8571], ["Ti", 0.6097, 0.6996, 0.9687], ["Ti", 0.6079, 0.4548, 0.0853], ["Ti", 0.2793, 0.7008, 0.5503], ["O", 0.0215, 0.4441, 0.096], ["O", 0.6373, 0.8077, 0.6525], ["O", 0.4717, 0.1872, 0.8246], ["Zn", 0.8314, 0.5254, 0.8858], ["Ti", 0.3319, 0.6105, 0.0546], ["O", 0.891, 0.2744, 0.6459], ["O", 0.0405, 0.1746, 0.955], ["Zn", 0.985, 0.8573, 0.2015], ["O", 0.2205, 0.1158, 0.8005], ["O", 0.2977, 0.2587, 0.0048], ["O", 0.989, 0.0106, 0.3071], ["O", 0.988, 0.7886, 0.7511], ["O", 0.7537, 0.8934, 0.3888], ["Ti", 0.0547, 0.0392, 0.8835], ["Zn", 0.4281, 0.3406, 0.2906], ["O", 0.3915, 0.8167, 0.5649], ["O", 0.2901, 0.7645, 0.033], ["O", 0.4808, 0.3577, 0.1299], ["Zn", 0.0669, 0.5081, 0.9412], ["O", 0.7249, 0.429, 0.465], ["O", 0.6871, 0.062, 0.7229], ["Zn", 0.9429, 0.16, 0.2283], ["Zn", 0.5461, 0.6118, 0.3288], ["Zn", 0.6848, 0.9099, 0.7915], ["O", 0.3548, 0.4146, 0.7631], ["O", 0.137, 0.756, 0.5708], ["O", 0.9127, 0.6373, 0.5131], ["O", 0.1828, 0.0067, 0.9904], ["O", 0.8805, 0.2769, 0.3317]]}, "structure_after_r2scan": {"lattice_angstrom": [[10.971, 0.087, -0.074], [0.087, 11.507, 0.022], [-0.074, 0.022, 11.48]], "sites_fractional": [["O", 0.2261, 0.374, 0.3557], ["O", 0.5265, 0.0225, 0.5259], ["Zn", 0.3927, 0.813, 0.332], ["O", 0.6039, 0.5134, 0.6345], ["O", 0.1268, 0.1658, 0.225], ["Zn", 0.67, 0.6594, 0.7139], ["Ti", 0.0742, 0.8805, 0.6396], ["O", 0.159, 0.5857, 0.4206], ["O", 0.992, 0.1586, 0.4888], ["Zn", 0.103, 0.1376, 0.6256], ["O", 0.6011, 0.824, 0.0888], ["O", 0.9716, 0.6276, 0.9913], ["Zn", 0.9227, 0.2975, 0.0358], ["O", 0.0028, 0.4152, 0.4611], ["Ti", 0.5455, 0.9834, 0.0387], ["O", 0.2514, 0.5497, 0.9356], ["Ti", 0.4567, 0.2726, 0.9711], ["O", 0.4595, 0.4612, 0.3758], ["O", 0.7106, 0.5766, 0.9854], ["Ti", 0.2648, 0.8901, 0.0932], ["Ti", 0.2014, 0.1452, 0.0766], ["Zn", 0.1618, 0.0164, 0.3209], ["Ti", 0.9824, 0.5823, 0.4], ["Zn", 0.928, 0.7736, 0.9119], ["Ti", 0.8758, 0.0199, 0.4596], ["O", 0.3509, 0.1398, 0.6036], ["O", 0.1697, 0.9286, 0.7784], ["O", 0.2932, 0.5206, 0.5903], ["Ti", 0.6748, 0.8747, 0.2418], ["O", 0.7697, 0.1474, 0.4936], ["Zn", 0.0078, 0.3569, 0.7408], ["O", 0.9236, 0.9333, 0.5836], ["O", 0.2761, 0.5539, 0.1848], ["Zn", 0.175, 0.4019, 0.5197], ["O", 0.5802, 0.7757, 0.344], ["Ti", 0.8988, 0.2898, 0.4725], ["Zn", 0.424, 0.074, 0.2794], ["O", 0.9676, 0.1159, 0.7489], ["O", 0.5334, 0.7008, 0.8316], ["O", 0.5385, 0.1567, 0.0472], ["Zn", 0.4538, 0.793, 0.7104], ["Zn", 0.8093, 0.1646, 0.6804], ["Zn", 0.9729, 0.6304, 0.6761], ["Zn", 0.7836, 0.4801, 0.5983], ["O", 0.8207, 0.8818, 0.1667], ["Zn", 0.6276, 0.8778, 0.5025], ["O", 0.82, 0.5722, 0.7413], ["O", 0.1713, 0.992, 0.5608], ["O", 0.5745, 0.3773, 0.9143], ["O", 0.6368, 0.515, 0.2245], ["Zn", 0.5402, 0.4144, 0.7526], ["O", 0.4904, 0.607, 0.043], ["Zn", 0.5564, 0.4045, 0.5087], ["Ti", 0.3167, 0.0234, 0.836], ["Zn", 0.6089, 0.163, 0.4264], ["O", 0.1424, 0.2998, 0.6455], ["O", 0.4154, 0.9372, 0.9541], ["O", 0.8783, 0.5107, 0.2876], ["O", 0.7502, 0.3701, 0.0994], ["O", 0.3292, 0.0421, 0.1451], ["Zn", 0.9599, 0.5799, 0.1512], ["Ti", 0.2919, 0.5176, 0.3372], ["O", 0.9592, 0.9405, 0.9332], ["Zn", 0.0824, 0.3375, 0.2634], ["O", 0.5835, 0.005, 0.2126], ["O", 0.8416, 0.1435, 0.0956], ["O", 0.2936, 0.6867, 0.7281], ["O", 0.7513, 0.7843, 0.8848], ["O", 0.098, 0.5176, 0.7395], ["O", 0.1362, 0.9035, 0.1868], ["Zn", 0.6838, 0.2012, 0.1322], ["O", 0.3679, 0.661, 0.4007], ["O", 0.9925, 0.6926, 0.2799], ["O", 0.6703, 0.9942, 0.945], ["Zn", 0.8271, 0.9885, 0.0291], ["Ti", 0.5194, 0.1277, 0.6748], ["O", 0.5548, 0.2734, 0.6265], ["O", 0.3239, 0.965, 0.3778], ["Ti", 0.7561, 0.4005, 0.2777], ["O", 0.4112, 0.9609, 0.7183], ["O", 0.3623, 0.7799, 0.1676], ["O", 0.9582, 0.39, 0.8967], ["O", 0.6544, 0.2638, 0.2832], ["Zn", 0.2975, 0.26, 0.7228], ["Ti", 0.261, 0.5294, 0.7607], ["Ti", 0.3508, 0.989, 0.5459], ["O", 0.4466, 0.2018, 0.3728], ["Zn", 0.1796, 0.7652, 0.8356], ["Ti", 0.6224, 0.7136, 0.9635], ["Ti", 0.6109, 0.4658, 0.0635], ["Ti", 0.2715, 0.6777, 0.5407], ["O", 0.0355, 0.4149, 0.1208], ["O", 0.6354, 0.8136, 0.6536], ["O", 0.4405, 0.1609, 0.8261], ["Zn", 0.8537, 0.5277, 0.8997], ["Ti", 0.3292, 0.6375, 0.0601], ["O", 0.8632, 0.3227, 0.6388], ["O", 0.0512, 0.1705, 0.992], ["Zn", 0.9791, 0.8485, 0.2368], ["O", 0.2027, 0.1381, 0.8021], ["O", 0.2933, 0.2551, 0.0143], ["O", 0.9787, 0.9978, 0.3323], ["O", 0.0163, 0.768, 0.7597], ["O", 0.7488, 0.9321, 0.3907], ["Ti", 0.0549, 0.0581, 0.8755], ["Zn", 0.4762, 0.325, 0.2684], ["O", 0.3701, 0.8163, 0.5552], ["O", 0.2339, 0.7655, 0.9907], ["O", 0.4778, 0.37, 0.1079], ["Zn", 0.0961, 0.4831, 0.9751], ["O", 0.7362, 0.3988, 0.4453], ["O", 0.6736, 0.0711, 0.7187], ["Zn", 0.9452, 0.1327, 0.2293], ["Zn", 0.5444, 0.6104, 0.331], ["Zn", 0.6944, 0.916, 0.7845], ["O", 0.3642, 0.3999, 0.7848], ["O", 0.1247, 0.759, 0.5532], ["O", 0.8935, 0.6194, 0.5228], ["O", 0.2018, 0.0101, 0.9757], ["O", 0.8987, 0.2821, 0.3025]]}, "run_times": ["r²SCAN and HSE06 on the channel's crystal in our DFT code (8 atoms): 26 s on 16 vCPUs (Intel Xeon).", "melt, quench and vibrations of the glass with PET-MAD, 6 runs (120 atoms): 2,623 to 2,769 s each on 4 vCPUs (AMD EPYC).", "r²SCAN relaxation of the glass in our DFT code, 6 runs (120 atoms): 228 to 1,535 s each on 16 vCPUs (AMD EPYC, Intel Xeon).", "levels of the glass in our DFT code, once with HSE06 and twice with dielectric-dependent PBE0, 6 runs (120 atoms): 412 to 1,030 s each on 16 vCPUs (AMD EPYC, Intel Xeon).", "melt and quench of the insulator on the channel with PET-MAD, 10 runs (236 atoms): 575 to 1,699 s each on 16 vCPUs (AMD EPYC, Intel Xeon).", "r²SCAN relaxation of the stack in our DFT code, 10 runs (236 atoms): 108 to 435 s each on 16 vCPUs (AMD EPYC, Intel Xeon)."]}